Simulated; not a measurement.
{"material": "an amorphous solid of 15.0% Ga, 25.0% Ge, 60.0% Se by atoms", "nominal_atomic_percent": {"Ga": 15.0, "Ge": 25.0, "Se": 60.0}, "how_its_cells_were_made": "A learned potential (a NEP) cooled 6 melts of about 100 atoms (starting temperature 1200 K) at 0.7 K/ps, under 0.3 GPa, and another, PET-MAD, annealed them. VASP, in r²SCAN+rVV10 without spin, then relaxed each glass's atoms and volume at 0 K. The melts were cooled under a load, which was chosen to bring six trial glasses near their measured densities. So fast a quench leaves more disorder than a real glass has, and the composition may really crystallise or unmix.", "cell": "Number 4 of 6. One cell's values scatter about the glass's.", "atoms_in_the_cell": {"Ga": 16, "Ge": 26, "Se": 62}, "structure": {"method": "A learned potential's quench, last relaxed in r²SCAN+rVV10 by our DFT code.", "cubic_cell_side_angstrom": 14.229, "positions_angstrom": {"Ga": [[0.14, 6.83, 0.33], [1.21, 6.84, 10.42], [6.01, 2.99, 11.15], [2.34, 9.06, 1.02], [1.54, 8.49, 3.78], [4.5, 3.28, 5.74], [5.12, 1.18, 3.26], [12.79, 9.05, 1.73], [13.0, 3.29, 5.16], [1.16, 2.97, 13.43], [7.82, 6.41, 3.63], [0.59, 6.13, 6.56], [8.29, 7.63, 10.75], [3.6, 5.38, 9.05], [8.29, 0.7, 12.98], [7.14, 9.82, 8.29]], "Ge": [[0.32, 12.36, 6.97], [0.73, 13.72, 12.86], [4.17, 11.83, 8.96], [12.22, 6.22, 3.67], [11.36, 7.08, 11.88], [3.81, 5.32, 12.61], [8.49, 8.65, 0.79], [4.4, 6.45, 5.4], [11.02, 2.35, 11.75], [2.46, 0.45, 7.73], [9.94, 5.02, 5.45], [3.05, 10.81, 12.3], [10.78, 12.29, 13.67], [1.06, 10.59, 10.82], [1.66, 1.1, 4.74], [11.83, 5.38, 8.21], [9.58, 11.66, 8.1], [10.97, 0.26, 8.75], [5.51, 2.71, 14.22], [5.26, 8.1, 2.18], [9.43, 13.08, 4.91], [9.55, 10.38, 11.76], [12.17, 12.45, 2.67], [13.78, 0.18, 0.74], [7.61, 13.1, 2.39], [9.46, 4.0, 10.28]], "Se": [[6.62, 10.04, 1.65], [2.4, 7.79, 6.02], [13.59, 1.01, 4.64], [5.48, 11.15, 7.16], [10.41, 8.69, 10.12], [12.37, 3.18, 7.48], [3.05, 10.18, 2.98], [7.27, 6.5, 1.3], [2.54, 13.25, 5.77], [12.56, 5.43, 10.47], [7.7, 4.34, 4.72], [12.7, 7.18, 6.93], [2.75, 1.6, 2.77], [8.88, 13.83, 7.2], [11.78, 12.09, 8.71], [5.83, 0.91, 12.56], [9.91, 0.13, 11.15], [0.16, 9.29, 14.14], [11.71, 12.38, 5.0], [5.02, 11.08, 11.01], [0.28, 0.05, 8.48], [13.94, 8.68, 10.43], [9.92, 7.39, 4.24], [5.25, 5.12, 7.28], [8.87, 0.63, 3.44], [0.26, 12.61, 2.23], [3.82, 8.89, 13.43], [5.32, 13.32, 2.12], [13.91, 2.54, 1.0], [11.44, 0.08, 1.31], [6.64, 7.69, 9.09], [8.08, 11.35, 3.94], [9.12, 5.77, 12.03], [2.21, 2.61, 6.63], [8.1, 11.5, 9.99], [7.42, 3.0, 9.34], [3.69, 3.54, 10.65], [12.08, 6.76, 1.12], [13.53, 9.27, 3.99], [1.21, 5.07, 8.69], [9.5, 2.57, 13.7], [0.66, 4.68, 4.7], [13.68, 12.21, 11.55], [3.29, 3.57, 0.28], [10.95, 10.65, 1.58], [8.31, 12.73, 14.21], [6.42, 4.51, 12.98], [6.04, 8.03, 4.7], [7.58, 9.12, 12.6], [4.09, 4.74, 3.87], [1.93, 6.78, 1.98], [3.53, 7.38, 10.33], [4.13, 14.2, 9.3], [6.57, 2.73, 2.04], [9.49, 5.54, 8.37], [11.31, 3.84, 3.53], [5.65, 1.26, 5.58], [9.07, 9.83, 6.79], [0.85, 5.43, 12.7], [2.0, 10.82, 8.56], [1.2, 1.44, 11.63], [2.71, 12.68, 13.73]]}}, "density": {"method": "The volume that VASP's r²SCAN+rVV10 gave after the learned potential's quench.", "known_error": "It was about 4% under the measured density in 32 chalcogenide glasses and films.", "g_per_cm3": 4.55}, "thermal_conductivity": {"method": "Calculated by the harmonic theory of Allen and Feldman, in r²SCAN+rVV10 without spin, by our plane-wave PAW DFT code. That relaxed the cell's atoms again at its volume, to 0.003 eV/Å, and found its force constants by perturbation theory, at 420 eV and Γ. They were interpolated to 4×4×4 wavevectors, with the long-ranged forces of the Born charges. A mode's diffusivity sums its couplings to the others by the heat flux, and we gave that sum's delta function a Gaussian's standard deviation of 0.42 meV, which is four spacings of the lower half of the modes. The modes have Bose–Einstein statistics, and the structure is frozen at every temperature. Anharmonicity, the long free paths of sound waves, any electrons' heat and a film's interfaces are left out.", "known_error": "It usually reads low, and it failed its check on changes. For about 35 chalcogenide glasses and films at room temperature, it gave a median of about 0.75 of the measured value, and 0.6 to 1.15 for eight in ten. Most bulk selenides read about 0.7, as did Ge₂Sb₂Te₅, the best-measured film, while one laboratory's films and two Te-rich glasses mostly read high. It followed the changes among bulk Ge–Ga–Se glasses, but among like tellurides it did worse than assuming none. Other temperatures are unchecked, and many such glasses soften or crystallise below 600 K.", "at_300_k_w_per_m_k": 0.18, "along_x_y_and_z_at_300_k_w_per_m_k": [0.19, 0.156, 0.196], "by_temperature_w_per_m_k": {"100 K": 0.157, "150 K": 0.17, "200 K": 0.176, "250 K": 0.179, "300 K": 0.18, "400 K": 0.182, "500 K": 0.183, "600 K": 0.183}}, "dielectric_response": {"method": "Perturbation theory in r²SCAN+rVV10 by our DFT code, on one shifted k-point, with the ions' part from the harmonic modes at Γ. One soft mode can dominate that part in a cell.", "known_error": "These weren't checked against measurements, and defect levels in a quenched cell's gap can inflate them. In 99 chalcogenide cells the electronic constant was a median 6% above that of a method in VASP, and the static one 9%.", "electronic_dielectric_constant": 7.8, "static_dielectric_constant": 13.7, "mean_born_charges_e": {"Ga": 2.46, "Ge": 2.25, "Se": -1.58}}, "run_times": ["r²SCAN+rVV10 relaxation, perturbation theory with a field and Allen–Feldman sums in our DFT code (104 atoms): 3,285 s on 16 vCPUs (AMD EPYC)."]}